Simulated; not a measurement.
{"material": "amorphous SiO₂/largely crystalline HfO₂ with an oxide layer of Nd", "family": "dipole layers between amorphous silica and largely crystalline hafnia", "design": {"dopant": "Nd", "codopant": null, "share": 50}, "added_cations_1e14_per_cm2": {"Nd": 7.26}, "method": "Learned potentials made this structure. NEP89 quenched the two films, and PET-MAD relaxed them, and then, with every mass set to 25 u, melted the middle of the stack at 5000 K, held it at 3200 K for 4.5 ps, cooled it to 1400 K in 9 ps and then to 100 K, and relaxed it. r²SCAN in our DFT code at 500 eV (PAW, Γ point, dipole correction) then relaxed it for up to 12 steps, towards 0.12 eV/Å. Atoms tagged 0 stayed where the potentials put them, and those tagged 2 moved as one body. The undoped stacks' and crystalline oxides' values were calculated beforehand in our DFT code, with the same PAW files. A threshold shift is the vacuum step of a blank, which is the same stack with a layer of HfO₂, less this stack's. The learned potential is poor for open 4f shells, so it melted La in place of Nd, and only the DFT relaxation tells the two apart. There Nd is trivalent, with its 4f electrons held in the core, so their levels are left out of the gap.", "check_against_measurements": "This method missed its check: for six elements, differences between mean shifts were 0.32 V off, where 0.25 was allowed and predicting no change gives 0.44. That supports a large change's direction, and not its size. The other quantities are unchecked. No measured shift was compared for Nd.", "limits": "There is no silicon channel, gate metal or fixed charge, and the layer was put at the interface by hand. The potentials have no explicit long-range electrostatics. PET-MAD's energies favour large dipoles more than r²SCAN's do, so it probably exaggerates differences between layers. The slab's free faces can set its gap. The melt's height is fixed by an assumed volume for each oxide, which the added thickness mostly repeats.", "note": "This is one small glass. Its step scatters from glass to glass by 0.6 to 1.2 V, depending on the layer, so only the mean of many is a prediction. A state's shares are as our DFT code divides it among the atoms, and another division would give other shares.", "caution": "Some of these results are doubtful; see the notes after them.", "zero_of_the_shifts": "The blank only adds HfO₂ to HfO₂, which should shift nothing, yet its vacuum step lies 0.26 ± 0.05 V from that of the stack with no layer, for an unknown cause. So the zero of these shifts is unsure by about that much, and those from the blank were mostly more negative than the measured ones.", "threshold_shift_of_all_cells_V": {"mean": -0.508, "standard_error": 0.069, "cells": 127, "mean_from_the_stack_with_no_layer": -0.242}, "r2SCAN": {"vacuum_step_hafnia_less_silica_eV": -0.685, "slab_gap_eV": 4.409, "highest_filled_state_shares": {"Si": 0.02, "O": 0.96, "Hf": 0.01, "Nd": 0.02}, "lowest_empty_state_shares": {"Si": 0.0, "O": 0.45, "Hf": 0.54, "Nd": 0.0}, "threshold_shift_V": -0.855, "largest_force_left_eV_per_angstrom": 0.057, "dopants": {"Nd": {"effective_coordination_number": 6.06, "oxygen_bond_angstrom": 2.42, "share_of_its_oxygens_on_Si": 0.54, "share_of_its_oxygens_on_Hf": 0.57}}, "Si_O_Si_bridges": 37, "oxygens_on_one_Si": 22, "O_O_bonds": 0}, "structure_from_the_learned_potentials": {"cell_angstrom": [10.5, 10.5, 30.0], "elements": "Si O Si O O O O Si Si Si O Si Si O O O O O Si O O O Si Si O O Si O O Si Si O Si O O O O O Si O O Si O O O O O Si Si O O O O Si Si O O O O O O Si Si O O O O Si O Si O O O Hf Hf O Hf Hf O Hf Hf O O O O O O O O O Hf Hf Hf O O O O O O O Hf Hf Hf Hf O O O O Hf O O O Hf O O Hf O O O O O Hf O O O O O Hf O O O O Hf O Hf Hf Hf Hf O O O O O Hf O Nd O O O O Nd Nd Nd O O Nd Nd O O O O O Nd Nd", "tags": "11111001000011011001110101010110000100111000010100101100000111001011101122211121121121111122211112121112121211111212221211212212111211111211122111111111111111111111", "positions_angstrom": [[7.449, 5.623, 10.005], [8.129, 9.578, 14.142], [1.895, 4.226, 10.866], [0.622, 1.666, 17.622], [7.111, 0.365, 9.857], [4.228, 0.771, 6.216], [3.615, 0.023, 8.57], [10.397, 6.352, 10.368], [8.544, 1.323, 6.332], [1.654, 8.799, 6.836], [7.317, 7.693, 6.313], [6.32, 3.353, 6.368], [5.549, 7.403, 11.226], [7.463, 4.002, 9.783], [10.498, 6.438, 8.757], [4.593, 7.218, 9.829], [8.802, 6.207, 10.698], [3.289, 8.769, 6.667], [4.272, 9.977, 7.186], [9.685, 0.14, 10.186], [0.431, 10.052, 12.386], [6.333, 5.955, 11.149], [1.027, 1.058, 6.047], [6.041, 3.302, 9.333], [3.034, 5.487, 8.233], [5.428, 2.236, 10.388], [7.544, 6.204, 6.956], [0.465, 7.659, 11.066], [8.376, 9.32, 8.196], [5.954, 0.715, 10.918], [5.283, 2.834, 15.805], [3.107, 3.1, 7.342], [0.102, 6.146, 7.177], [7.594, 2.522, 5.783], [7.888, 10.376, 5.916], [9.959, 5.98, 14.412], [9.104, 5.886, 6.649], [1.35, 9.315, 8.378], [0.236, 0.728, 11.287], [5.026, 1.301, 15.195], [0.513, 5.047, 11.176], [2.081, 4.222, 7.877], [1.308, 1.248, 7.653], [0.946, 4.78, 6.87], [2.177, 1.953, 5.269], [10.39, 2.122, 11.94], [8.712, 1.345, 7.976], [0.51, 0.938, 16.164], [7.343, 9.203, 6.916], [6.665, 4.953, 6.375], [6.394, 1.046, 12.446], [1.139, 9.95, 5.789], [4.586, 10.379, 11.215], [3.983, 5.728, 9.515], [8.544, 0.18, 9.1], [5.803, 9.532, 7.308], [6.145, 2.661, 7.846], [0.892, 7.412, 6.528], [7.179, 6.339, 8.534], [3.844, 3.236, 16.481], [1.627, 3.655, 9.352], [1.036, 6.486, 14.667], [2.012, 0.276, 8.764], [4.918, 3.121, 5.531], [3.083, 5.362, 10.82], [10.025, 1.533, 5.687], [1.681, 0.614, 10.335], [8.614, 9.646, 15.692], [5.062, 4.568, 9.279], [3.613, 2.255, 6.042], [4.433, 7.519, 12.426], [6.68, 8.487, 11.552], [2.024, 9.644, 22.882], [9.03, 7.972, 24.012], [0.291, 5.536, 22.404], [1.328, 7.778, 13.748], [9.014, 2.631, 21.743], [0.212, 3.545, 18.364], [9.04, 4.546, 22.91], [3.516, 5.978, 18.363], [5.789, 7.999, 20.307], [7.281, 6.727, 24.14], [4.333, 6.313, 16.495], [2.057, 2.01, 19.775], [5.528, 1.58, 23.587], [2.027, 9.843, 19.163], [7.63, 8.916, 20.18], [2.315, 3.272, 12.089], [4.537, 9.07, 16.05], [7.27, 3.682, 21.171], [3.771, 0.245, 23.419], [7.272, 0.244, 23.431], [5.528, 7.981, 24.006], [3.864, 8.854, 20.724], [3.781, 3.606, 21.409], [9.402, 2.097, 19.608], [5.524, 9.717, 19.072], [3.783, 9.167, 24.722], [0.164, 8.993, 20.576], [9.031, 1.576, 23.602], [0.422, 0.511, 19.619], [3.557, 2.856, 18.436], [3.882, 0.148, 19.691], [3.791, 5.539, 22.402], [3.533, 6.28, 20.42], [2.03, 1.58, 23.584], [7.323, 6.333, 20.46], [2.019, 7.073, 22.206], [9.475, 5.946, 16.682], [3.753, 1.03, 21.59], [2.078, 4.38, 18.383], [9.818, 9.958, 18.31], [2.028, 2.686, 21.832], [5.541, 4.553, 22.899], [4.684, 4.417, 18.851], [0.27, 0.242, 23.429], [5.521, 7.072, 22.2], [3.78, 6.725, 24.143], [3.378, 10.385, 13.75], [0.276, 9.162, 24.731], [3.663, 0.897, 17.735], [5.979, 7.666, 16.621], [7.27, 9.165, 24.731], [9.232, 4.829, 18.511], [2.04, 4.55, 22.901], [0.281, 6.721, 24.149], [7.312, 1.176, 21.56], [7.296, 5.537, 22.402], [0.288, 3.659, 21.3], [1.439, 10.056, 16.294], [9.704, 7.29, 18.242], [5.53, 9.645, 22.87], [3.456, 0.114, 15.841], [7.33, 9.448, 16.692], [0.614, 8.523, 17.47], [9.216, 7.589, 20.216], [5.542, 2.591, 21.729], [2.027, 7.976, 24.011], [10.327, 4.077, 16.433], [5.446, 7.039, 18.599], [0.272, 1.113, 21.599], [9.034, 7.069, 22.204], [9.024, 9.64, 22.885], [2.018, 7.981, 20.425], [2.075, 7.435, 18.475], [2.502, 8.981, 11.937], [5.153, 1.93, 19.693], [0.356, 6.352, 20.551], [5.301, 3.662, 14.368], [1.308, 1.777, 15.049], [7.445, 0.38, 18.862], [6.93, 4.635, 18.644], [0.419, 3.479, 13.788], [1.004, 6.774, 16.278], [2.012, 5.253, 14.274], [4.195, 1.972, 12.895], [9.523, 8.157, 12.931], [9.667, 8.419, 15.86], [9.451, 0.576, 15.824], [6.127, 7.325, 14.685], [7.5, 6.194, 16.808], [6.476, 2.966, 16.87], [4.389, 5.792, 14.265], [5.831, 9.451, 13.607]]}, "structure_after_r2SCAN": {"cell_angstrom": [10.5, 10.5, 30.0], "elements": "Si O Si O O O O Si Si Si O Si Si O O O O O Si O O O Si Si O O Si O O Si Si O Si O O O O O Si O O Si O O O O O Si Si O O O O Si Si O O O O O O Si Si O O O O Si O Si O O O Hf Hf O Hf Hf O Hf Hf O O O O O O O O O Hf Hf Hf O O O O O O O Hf Hf Hf Hf O O O O Hf O O O Hf O O Hf O O O O O Hf O O O O O Hf O O O O Hf O Hf Hf Hf Hf O O O O O Hf O Nd O O O O Nd Nd Nd O O Nd Nd O O O O O Nd Nd", "tags": "11111001000011011001110101010110000100111000010100101100000111001011101122211121121121111122211112121112121211111212221211212212111211111211122111111111111111111111", "positions_angstrom": [[7.456, 5.638, 10.009], [8.134, 9.677, 13.873], [1.935, 4.263, 10.83], [0.752, 1.666, 17.29], [7.082, 0.431, 9.746], [4.228, 0.771, 6.216], [3.615, 0.023, 8.57], [10.404, 6.386, 10.365], [8.544, 1.323, 6.332], [1.654, 8.799, 6.836], [7.317, 7.693, 6.313], [6.32, 3.353, 6.368], [5.553, 7.489, 11.058], [7.459, 4.011, 9.811], [10.498, 6.438, 8.757], [4.598, 7.256, 9.688], [8.812, 6.205, 10.704], [3.289, 8.769, 6.667], [4.272, 9.977, 7.186], [9.66, 0.133, 10.209], [0.472, 10.112, 12.384], [6.3, 6.012, 11.108], [1.027, 1.058, 6.047], [6.046, 3.328, 9.318], [3.034, 5.487, 8.233], [5.376, 2.273, 10.344], [7.544, 6.204, 6.956], [0.476, 7.717, 11.003], [8.376, 9.32, 8.196], [5.932, 0.729, 10.811], [5.368, 2.921, 15.474], [3.107, 3.1, 7.342], [0.102, 6.146, 7.177], [7.594, 2.522, 5.783], [7.888, 10.376, 5.916], [10.119, 6.0, 14.094], [9.104, 5.886, 6.649], [1.35, 9.315, 8.378], [0.223, 0.763, 11.28], [5.066, 1.38, 14.909], [0.57, 5.097, 11.16], [2.081, 4.222, 7.877], [1.308, 1.248, 7.653], [0.946, 4.78, 6.87], [2.177, 1.953, 5.269], [10.372, 2.181, 11.859], [8.712, 1.345, 7.976], [0.638, 0.96, 15.823], [7.343, 9.203, 6.916], [6.665, 4.953, 6.375], [6.394, 1.054, 12.32], [1.139, 9.95, 5.789], [4.57, 10.392, 11.076], [4.011, 5.748, 9.468], [8.544, 0.18, 9.1], [5.803, 9.532, 7.308], [6.145, 2.661, 7.846], [0.892, 7.412, 6.528], [7.179, 6.339, 8.534], [3.949, 3.32, 16.189], [1.633, 3.661, 9.342], [1.195, 6.493, 14.387], [2.012, 0.276, 8.764], [4.918, 3.121, 5.531], [3.153, 5.372, 10.799], [10.025, 1.533, 5.687], [1.672, 0.617, 10.325], [8.7, 9.746, 15.388], [5.097, 4.607, 9.211], [3.613, 2.255, 6.042], [4.44, 7.63, 12.26], [6.68, 8.577, 11.304], [2.145, 9.598, 22.468], [9.151, 7.926, 23.598], [0.412, 5.49, 21.99], [1.507, 7.831, 13.566], [9.127, 2.594, 21.328], [0.342, 3.53, 18.054], [9.16, 4.5, 22.495], [3.628, 5.955, 17.966], [5.919, 7.964, 19.908], [7.402, 6.681, 23.726], [4.43, 6.38, 16.108], [2.149, 2.025, 19.402], [5.649, 1.534, 23.172], [2.168, 9.848, 18.804], [7.763, 8.887, 19.839], [2.347, 3.264, 12.007], [4.726, 9.124, 15.674], [7.387, 3.649, 20.736], [3.892, 0.199, 23.005], [7.393, 0.198, 23.017], [5.648, 7.935, 23.592], [4.005, 8.826, 20.348], [3.9, 3.568, 20.989], [9.475, 2.044, 19.235], [5.661, 9.661, 18.673], [3.904, 9.121, 24.308], [0.289, 8.95, 20.146], [9.152, 1.53, 23.188], [0.559, 0.497, 19.23], [3.69, 2.867, 18.125], [4.046, 0.111, 19.301], [3.912, 5.493, 21.988], [3.646, 6.268, 20.016], [2.15, 1.534, 23.17], [7.453, 6.299, 20.051], [2.14, 7.027, 21.791], [9.583, 5.891, 16.349], [3.867, 1.0, 21.185], [2.194, 4.381, 18.036], [9.904, 9.971, 17.938], [2.148, 2.651, 21.436], [5.662, 4.507, 22.485], [4.816, 4.425, 18.513], [0.391, 0.196, 23.015], [5.642, 7.026, 21.786], [3.901, 6.679, 23.729], [3.457, 10.418, 13.498], [0.397, 9.116, 24.317], [3.778, 0.919, 17.398], [6.108, 7.674, 16.264], [7.391, 9.119, 24.317], [9.349, 4.8, 18.142], [2.161, 4.504, 22.487], [0.402, 6.675, 23.735], [7.432, 1.128, 21.141], [7.416, 5.491, 21.988], [0.403, 3.627, 20.862], [1.542, 10.065, 15.963], [9.781, 7.303, 17.84], [5.65, 9.599, 22.456], [3.56, 0.12, 15.55], [7.475, 9.493, 16.438], [0.712, 8.525, 17.118], [9.342, 7.543, 19.823], [5.668, 2.557, 21.319], [2.148, 7.93, 23.597], [10.473, 4.039, 16.077], [5.604, 6.971, 18.216], [0.396, 1.079, 21.199], [9.154, 7.023, 21.79], [9.145, 9.594, 22.471], [2.163, 7.971, 20.036], [2.221, 7.454, 18.084], [2.522, 9.072, 11.816], [5.31, 1.887, 19.31], [0.474, 6.304, 20.138], [5.339, 3.716, 14.014], [1.47, 1.799, 14.739], [7.626, 0.32, 18.581], [7.026, 4.697, 18.231], [0.509, 3.546, 13.639], [1.076, 6.762, 15.992], [2.183, 5.282, 14.013], [4.21, 1.999, 12.719], [9.66, 8.231, 12.908], [9.785, 8.519, 15.443], [9.566, 0.657, 15.498], [6.289, 7.335, 14.348], [7.618, 6.182, 16.449], [6.596, 3.092, 16.483], [4.515, 5.842, 13.917], [5.861, 9.484, 13.362]]}, "notes_on_the_results": {"known_limit": "Where our DFT code holds a lanthanide's 4f shell in the core, it uses pslibrary's PAW files with an added f projector. That projector was set by agreement with VASP, so a repeat in VASP isn't wholly independent. "}, "run_times": ["melt and quench of 2 cells with the learned potential PET-MAD, 64 runs (164 atoms): 2,869 to 5,592 s each on 4 vCPUs (AMD EPYC, Intel Xeon).", "r²SCAN relaxation in our DFT code, 127 runs (164 atoms): 146 to 1,504 s each on 16 vCPUs (AMD EPYC, Intel Xeon).", "HSE06 single point in our DFT code, 4 runs (164 atoms): 504 to 680 s each on 16 vCPUs (AMD EPYC, Intel Xeon)."]}